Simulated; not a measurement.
{"formula": "Rb3CeF6", "space_group": "P2_1/c", "property": "electric field gradients and quadrupole couplings", "method": {"name": "r²SCAN+U (U = 1 eV on Ce)", "program": "dft", "known_error": "In our tests on 74 crystals, none a known magnet or with a U, 83 quadrupole couplings lay typically 10% from the measured ones, but small ones can be far off, and in four salts with nearly degenerate d orbitals Fe's Mössbauer splittings were mostly 1.6 to 3 times too large."}, "notes": ["The gradients are for atoms at rest. Vzz is the tensor's principal value of largest size. A coupling is the size of eQVzz/h, for the isotope's tabulated quadrupole moment Q (Stone, IAEA, INDC(NDS)-0833, 2021). A site's number counts its element's sites in the structure's order.", "Spin–orbit coupling is left out, which can move the gradients at and beside Ce. In our tests it moved some heavy elements' by next to nothing, and Bi's in Bi₂Se₃ by over half.", "The gradients are those of the magnetic state, whose order, uneven filling of the orbitals or slight distortion can give a site a gradient or an asymmetry that the structure's symmetry forbids. Where it makes a site's atoms differ, the largest is given. An NQR line leaves out the hyperfine field of that order, which would split it.", "The remaining notes are on the crystal's structure and ground state.", "In our tests on UO₂, CeO₂ and CeF₃, the gap in r²SCAN+U was about 1 to 3 eV too narrow (against the measured gaps in Chen and Kaltsoyannis, J. Phys. Chem. C 126, 11426, 2022; Lukens et al., Chemical Science, 2023; and Itoh et al., Journal of Luminescence, 2009).", "r²SCAN+U can choose the wrong magnetic order, or give one to a crystal that really has none."], "caution": "Some of these results are doubtful; see the notes after them.", "structure": {"cell": {"a": 6.683, "b": 6.961, "c": 11.425, "beta": 124.13}, "sites": [["Rb", "2a", 0, 0, 0], ["Rb", "4e", 0.222, 0.0541, 0.7429], ["Ce", "2d", 0.5, 0, 0.5], ["F", "4e", 0.1714, 0.1791, 0.4484], ["F", "4e", 0.247, 0.7355, 0.4212], ["F", "4e", 0.3982, 0.066, 0.2752]], "relaxed_in": "r²SCAN+U (U = 1 eV on Ce)", "starting_structure": "a calculated one from the Alexandria database"}, "values": {"sites": {"Rb1": {"Vzz_1e21_V_per_m2": -2.96, "asymmetry": 0.1, "Vzz_axis": "at 28° to its shortest bond (to F)", "isotope": "87Rb", "quadrupole_coupling_size_MHz": 9.55, "highest_NQR_line_MHz": 4.79}, "Rb2": {"Vzz_1e21_V_per_m2": 3.54, "asymmetry": 0.91, "Vzz_axis": "at 73° to its shortest bond (to F)", "isotope": "87Rb", "quadrupole_coupling_size_MHz": 11.4, "highest_NQR_line_MHz": 6.46}, "Ce": {"Vzz_1e21_V_per_m2": null}, "F1": {"Vzz_1e21_V_per_m2": 0.62, "asymmetry": 0.63}, "F2": {"Vzz_1e21_V_per_m2": -0.5, "asymmetry": 0.16}, "F3": {"Vzz_1e21_V_per_m2": 0.22, "asymmetry": 0.65}}}, "ground_state": {"method": "r²SCAN+U", "program": "dft", "energy_above_hull_meV_per_atom": 25, "magnetic_order": "ferromagnetic", "kind_of_order_is_decided_in_this_method": false}, "notes_on_the_results": {"notes": ["In 10²¹ V/m², Vzz comes out as +4.76 (asymmetry 0.43) at Ce. That isn't given as a value, since the f shell may be partly filled, and this calculation can't be relied on for which of its orbitals are filled.", "Where the asymmetry is near 1, Vzz's sign and axis say little.", "The remaining notes are on the crystal's structure and ground state.", "The magnetic order is undecided, since the lowest states are too close to rank with confidence.", "The electrons with a U may settle in several states, and this is the lowest that a search found in this cell."]}, "run_times": {"this_property": ["r²SCAN+U single point with electric field gradients (20 atoms, 100 k-points, spin-polarised): 43 s on 16 vCPUs (Intel Xeon)."]}}